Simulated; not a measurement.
{"fragment": "Al(CH3)BrCl", "formula": "AlCH3BrCl", "face": "Al₃Ti(110)", "about": "Part of a network of reactions for the thermal atomic layer deposition of Al3Ti on itself. The slab was cut from the crystal at rev-vdW-DF2's lattice (a = 3.833, c = 8.610 Å), and is 8.1 Å thick, with its lowest 57% of atoms held and Al outermost. In rev-vdW-DF2 it had the lowest surface energy of 23 endings of 9 low-index faces that aren't polar, each in its smallest cell, at chemical potentials midway between those of the film's equilibria with its two neighbouring solids. In rev-vdW-DF2's tests of this slab with Cl, CO and an adatom, a finer k-mesh than the energies' moved an energy of adsorption by up to 0.03 eV (1.9%), a wider cell (where the site was the same) by 0.007 eV (0.5%), and more held layers by 0.07 eV (4.5%), where the percentages are of those energies' mean size.", "method": "Plane-wave PAW DFT. rev-vdW-DF2 made the structures and vibrations, from starts that learned potentials proposed, and r²SCAN+rVV10, optB88-vdW and RPBE are single points on those structures. optB88-vdW is close kin to rev-vdW-DF2, so their agreement shows little, and RPBE has no dispersion, so it binds large fragments too weakly. A star marks what is adsorbed. Each fragment is alone in its cell on a clean face, where a film that grows is crowded and rough. Energies are electronic, with no zero-point energy unless they say so. The slab is Al66Ti18, with its lowest 48 atoms held, in a cell of 1.40 nm² by 25 Å, with a dipole correction. Its k-mesh is 2×2 shifted for structures and 3×3 shifted for energies, which are extrapolated from a Gaussian smearing of 0.2 eV. Each energy had a search for lower electronic states. rev-vdW-DF2's also tested for a magnet, and the other methods have spin only where it found one. Free molecules and solids were relaxed in rev-vdW-DF2 too, in cells and meshes of their own, and each method has one cutoff for them and the slab. Atoms count as bonded within 1.22 times the sum of their covalent radii plus 0.1 Å, and hollows of different stacking aren't told apart. Wavenumbers are with the slab held still, so by the reduced mass the stretch of a bond to one of its atoms is too low, by up to about half where that atom is much the lighter.", "search": "The learned potential PET-MAD relaxed 112 starts, which were made by docking it at random sites. It then tried 64 changes to the lowest. Another learned potential relaxed 144 more starts. DFT relaxed 3 of the proposed structures.", "known_errors": ["Against 9 binding energies of H, O and small molecules on Ru, Rh and Ir, derived from measurements, the mean absolute error was 0.33 eV (29% of the mean size) in rev-vdW-DF2, 0.49 (43%) in r²SCAN+rVV10, 0.33 (29%) in optB88-vdW and 0.29 (25%) in RPBE. In rev-vdW-DF2, all of them were too strong. RPBE's error is mostly that of NH₃ and two alkanes, which it binds too weakly or not at all. In rev-vdW-DF2, 7 differences between them of over 0.2 eV (0.61 on average) were 25% off, and 100% had the right sign. So rev-vdW-DF2 missed our pass mark (0.2 eV and 25%, with differences under 50% off and 85% right in sign). Trends between faces are barely tested. No measured case had a halogen, a precursor or a large ligand, or was on Mo or a compound.", "In all 26 whole reactions that were checked against tabulated enthalpies (of metal halides, carbonyls and RuO₄), all four methods put the way from the gaseous precursor to the film too far uphill, by a mean 1.6 to 1.9 eV a molecule (47% to 57% of the mean size). Their spread doesn't show this error, and how it's shared among the steps is unknown.", "A random 75 early fragments were searched again, about three times as hard and from another seed. In rev-vdW-DF2 that found a state over 0.1 eV lower (3% of a mean formation energy) in 6 of them, by at most 0.8 eV. The larger ones among them had had about 50 to 65 starts on PET-MAD, where later ones have 112."], "first_starts_that_became_something_else_on_PET-MAD": {"Al(CH3)Cl* + Br*": 2}, "adsorption_energy_eV": {"reaction": "Al(CH3)BrCl(g) → Al(CH3)BrCl*", "rev-vdW-DF2": -1.82, "r²SCAN+rVV10": -1.92, "optB88-vdW": -1.8, "RPBE": -0.96, "range": "0.96 eV, 59% of their mean size (0.12 eV without RPBE)", "signs": "agree"}, "formation_energy_eV": {"reaction": "Al(solid) + HBr(g) + CH4(g) + HCl(g) → Al(CH3)BrCl* + 1.5 H2(g)", "rev-vdW-DF2": -3.34, "r²SCAN+rVV10": -3.46, "optB88-vdW": -3.57, "RPBE": -2.39, "range": "1.18 eV, 37% of their mean size (0.23 eV without RPBE)", "signs": "agree"}, "desorption": {"about": "Whole, by detailed balance with an ideal gas, assuming that every collision sticks with no barrier, on 15 sites a nm². It may react sooner. The adsorbate's atoms vibrate harmonically on a rigid slab, with imaginary modes and those under 50 cm⁻¹ raised to that, which understates the entropy of what is loosely bound.", "°C": [200, 300, 400], "rev-vdW-DF2_zero_point_change_on_adsorbing_eV": -0.0, "free_energy_of_adsorption_at_10_Pa_eV": {"rev-vdW-DF2": [-0.49, -0.22, 0.04], "r²SCAN+rVV10": [-0.58, -0.32, -0.05], "optB88-vdW": [-0.47, -0.21, 0.06], "RPBE": [0.37, 0.63, 0.9]}, "log10_rate_constant_per_s": {"rev-vdW-DF2": [-1.4, 1.8, 4.1], "r²SCAN+rVV10": [-2.4, 1.0, 3.3], "optB88-vdW": [-1.2, 2.0, 4.2], "RPBE": [7.7, 9.3, 10.4], "range": [10.1, 8.3, 7.1], "range_without_RPBE": [1.2, 1.0, 0.9]}}, "in_rev-vdW-DF2": {"bonded": "Al to 4 Al and 1 Ti; Br to 1 Al; Cl to 1 Al", "bonds_to_the_slab_Å": {"Al1–Ti(s)": [2.8], "Al1–Al(s)": [2.97, 2.98, 3.0, 3.01], "Br2–Al(s)": [2.5], "Cl7–Al(s)": [2.34]}, "own_bonds_Å": {"Al1–Br2": 2.62, "Al1–C3": 1.98, "C3–H4": 1.1, "C3–H5": 1.1, "C3–H6": 1.1, "Al1–Cl7": 2.43}, "bader_charge_e": -1.06, "bader_charges_e": {"Al1": 1.34, "Br2": -0.81, "C3": -0.69, "H4": 0.01, "H5": -0.01, "H6": -0.01, "Cl7": -0.87}, "work_function_eV": {"clean": 4.3, "with_it": 4.65}, "d_band_centre_of_the_bonded_atoms_when_clean_eV": 1.23, "largest_move_of_a_slab_atom_Å": 0.13, "wavenumbers_cm-1": "26 46 52 81 100 120 135 143 168 187 221 270 598 637 647 1170 1386 1388 2916 2991 3003", "poses_and_their_eV_above_it_on_the_structures_mesh": [["Al to 4 Al and 1 Ti; Br to 1 Al; Cl to 1 Al", 0.0], ["Al to 4 Al and 1 Ti; Br to 1 Al; Cl to 1 Al", 0.18], ["Al to 3 Al and 1 Ti; Br to 1 Al; C to 1 Al; Cl to 1 Al", 0.31]], "structure_Å": "Al1 0.00 0.00 1.55; Br2 1.45 1.91 2.60; C3 -1.42 -0.04 2.93; H4 -0.95 -0.04 3.93; H5 -2.09 0.83 2.87; H6 -2.04 -0.95 2.85; Cl7 1.43 -1.76 2.43; Ti(s) 0.11 0.02 -1.25; Al(s) -1.27 -2.13 -0.08; Al(s) 1.51 2.18 0.12; Al(s) 1.51 -2.13 0.12; Al(s) -1.27 2.18 -0.07"}, "run_times": ["a search for a fragment's poses with the learned potential PET-MAD (91 atoms): 524 s on 16 vCPUs (AMD EPYC).", "relaxations with a learned potential, and not DFT (91 atoms): 20 s on one shared H100.", "rev-vdW-DF2 relaxation of a slab, 4 runs (84 to 91 atoms): 22 to 130 s each on 16 vCPUs (AMD EPYC, Intel Xeon).", "rev-vdW-DF2 single point on a slab, with a search for lower electronic states, 3 runs (84 to 91 atoms): 16 to 242 s each on 16 vCPUs (AMD EPYC, Intel Xeon).", "r²SCAN+rVV10 single point on a slab, with a search for lower electronic states, 2 runs (84 to 91 atoms): 87 to 113 s each on 16 vCPUs (AMD EPYC).", "optB88-vdW single point on a slab, with a search for lower electronic states, 2 runs (84 to 91 atoms): 23 to 37 s each on 16 vCPUs (AMD EPYC).", "RPBE single point on a slab, with a search for lower electronic states, 2 runs (84 to 91 atoms): 21 to 51 s each on 16 vCPUs (AMD EPYC, Intel Xeon).", "rev-vdW-DF2 force constants of an adsorbate by finite differences in the DFT code, 2 runs (91 atoms): 348 to 505 s each on 16 vCPUs (AMD EPYC, Intel Xeon)."]}